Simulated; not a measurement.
{"formula": "V4PdPt5", "space_group": "P4/mmm", "property": "magnetocrystalline anisotropy and orbital moments", "method": {"name": "r²SCAN with spin–orbit coupling, in the projected form, by second variation, summed by tetrahedra", "program": "dft", "known_error": "On 20 ferromagnetic metals in our tests, given their measured structures and orders, it had the measured easy direction for 16 and the anisotropy constant within a factor of two for 10, but another order can reverse its sign. r²SCAN has no unique form for spins that can tilt. On 60 random magnets with small cells, in the DFT code but with smearing, older PAW data and coarser k-meshes, the spin–orbit part in its multicollinear form, which we trust less, differed from the projected form's by a median of 21%, and had the other sign for 6. In the projected form, second variation came within 10% of self-consistent runs for 56 of the 58 of those that had both."}, "notes": ["In the calculated order, spins are opposed in all of the V1–V1 pairs at 2.72 Å and in all of the V2–V2 pairs at 2.72 Å. An element's sites are numbered as they come in the structure. The real crystal's pattern can be another.", "With so heavy an element, second variation can be a third off a self-consistent result.", "The anisotropy is for 0 K, and includes the dipolar energy. We haven't tested the orbital moments against measurements."], "caution": "The crystal's structure or ground state is in some doubt; see the notes after the results.", "structure": {"cell": {"a": 2.716, "c": 19.48}, "sites": [["V", "2g", 0, 0, 0.2023], ["V", "2g", 0, 0, 0.4006], ["Pd", "1a", 0, 0, 0], ["Pt", "1d", 0.5, 0.5, 0.5], ["Pt", "2h", 0.5, 0.5, 0.1081], ["Pt", "2h", 0.5, 0.5, 0.3014]], "relaxed_in": "r²SCAN", "starting_structure": "a calculated one from the Alexandria database"}, "values": {"anisotropy_constant_MJ_per_m3": -1.53, "anisotropy_energy_meV_per_magnetic_atom": -0.34, "easy_plane_at_right_angles_to": "c", "direction_is_clear_of_the_k_point_error": true, "orbital_moments_μB": {"spins along c": {"V1": 0.002, "V2": 0.001}, "spins along a": {"V1": 0.021, "V2": 0.008}}}, "ground_state": {"method": "r²SCAN", "program": "dft", "energy_above_hull_meV_per_atom": 37, "magnetic_order": "antiferromagnetic"}, "notes_on_the_results": {"notes": ["Spin–orbit coupling is added to the collinear state by second variation. In r²SCAN the spin moments within atomic spheres are V1 ±1.01, V2 ±1.13 μB.", "The spins lie in the plane at right angles to c. Along c they cost 0.344 meV per magnetic atom more, so K = −1.53 MJ/m³.", "In meV per magnetic atom, the energy along a less that along c is made of −0.351 from spin–orbit coupling in second variation with smearing, +0.000 from removing the smearing and +0.008 from the dipolar fields between the atoms (without a sample's shape). Half the change in each element's spin–orbit energy is V +0.045, Pd −0.004, Pt −0.430. That splits what two elements cause together equally between them, and would add up to the first part if second order were exact.", "Orbital moments are means over a site's atoms, projected on orthogonalised (Löwdin) atomic orbitals, in second variation, and positive where parallel to the atom's spin.", "The dipolar part is summed over the spin density of the run without spin–orbit coupling. It leaves out each atom's field on itself, taking an atom to be all the points that lie nearest to it.", "In its projected form, r²SCAN sees the spin density only along the direction that is being tested, so a tilt of the spins away from that direction has no exchange field.", "The finest k-mesh has 4,563 points. The directions' energies are summed on it by tetrahedra, which have no smearing but converge more slowly with the k-mesh. The density, the spin and orbital moments and the elements' shares have a Gaussian smearing of 0.1 eV. The PAW data and the cutoff, of 627 eV, are the defaults of the DFT code.", "The remaining notes are on the crystal's structure and ground state.", "Only some starts reach its moments, and DFT often gives such a metal moments that the real one lacks, so this one's may not be real."]}, "run_times": {"this_property": ["r²SCAN single point (20 atoms, 169 k-points, spin-polarised): 48 s on 8 vCPUs (Intel Xeon).", "NumPy and SciPy, dipolar sum over the spin density: 13 s on 8 vCPUs (Intel Xeon).", "r²SCAN single point with force-theorem magnetic anisotropy, continued from the converged state, 3 runs (20 atoms, 169 k-points, spin-polarised): from 2.0 min to 14 min (4,563-point k-mesh for the non-self-consistent bands) on 8 vCPUs (Intel Xeon), summing to 23 min.", "Together these used 3.2 vCPU-hours."]}}